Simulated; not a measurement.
{"formula": "TaPd3Pt4", "space_group": "I4/mmm", "property": "optical response and colour of a metal", "method": {"name": "r²SCAN", "program": "dft", "known_error": "In our tests on 21 metals, its reflectance near 633 nm missed the measured one by 4 percentage points in the median, but by 19 to 28 in copper, TiN and AuAl₂, and in an earlier test by 38 in VN."}, "notes": ["The spectrum is that of independent particles, without local fields or spin–orbit coupling. The free electrons' damping isn't calculated, but taken as 0.1 eV. The transitions between bands are smeared by 0.1 eV, and their lifetimes, which would smooth peaks and dips, are left out.", "A reflectance is a flat surface's at normal incidence, and the colour is that of its mirror reflection in daylight. They and ε are means over polarisations. The film is free-standing and has that mean ε, and the sunlight is AM1.5G. The sphere is far smaller than the wavelength, and a value for a range is a mean over photon energy.", "The lowest plasmon is taken as the first energy at which ε₁ rises through zero with an ε₂ under 2, or under 5 if that zero is sharp."], "values": {"unscreened_plasma_energy_of_free_electrons_eV": 3.95, "least_unscreened_plasma_energy_over_polarisations_eV": 2.92, "polarisation_of_plasmon_and_onset": "across c", "lowest_plasmon_eV": null, "interband_onset_eV": null, "reflectance_percent": {"450 nm": 58, "550 nm": 62, "633 nm": 64, "650 nm": 66}, "permittivity_at_633_nm": {"ε1": -7.9, "ε2": 24}, "interband_ε2": {"0.5 eV": 78, "0.75 eV": 77, "1 eV": 62, "1.25 eV": 56, "1.5 eV": 53, "2 eV": 25, "3 eV": 17, "5 eV": 6.4}, "plasmonic_quality_−ε1/ε2_at_633_nm": 0.32, "colour_CIELAB": {"L*": 83, "a*": 0, "b*": 4, "C*": 4}, "sunlight_absorbed_by_an_opaque_piece_percent": 33, "daylight_through_a_10_nm_film_percent": 17, "width_of_hyperbolic_range_eV": 0.0, "absorption_of_a_small_sphere_in_water_um2_per_um3": {"400 to 700 nm": 12, "700 to 1350 nm": 2.7}, "mean_interband_ε2_from_800_to_2500_nm": 65}, "structure": {"cell": {"a": 3.951, "c": 15.697}, "sites": [["Ta", "2a", 0, 0, 0], ["Pd", "2b", 0, 0, 0.5], ["Pd", "4e", 0, 0, 0.2525], ["Pt", "8g", 0, 0.5, 0.1209]], "relaxed_in": "r²SCAN", "starting_structure": "a calculated one from the Alexandria database"}, "ground_state": {"method": "r²SCAN", "program": "dft", "energy_above_hull_meV_per_atom": 3, "magnetic_order": "none"}, "notes_on_the_results": {"notes": ["The free electrons' plasma energy is 3.95 eV (4.4 across c and 2.9 along c). The plasmon is given for light polarised across c, where the crystal conducts best. That polarisation's ε₁ first rises through zero at 8.56 eV, but with an ε₂ of 3.2 that is too damped to count as a plasmon. With such a loss a zero counts only if its width is under a fifth of its energy, and this one's width is more than that energy. That polarisation has no plasmon up to 24 eV.", "For light polarised across c, the ε₂ of the transitions between bands is already over 1 at 0.3 eV, the lowest energy that is looked at, so no onset is given.", "The absorption of a small sphere of it in water has no strong, clear peak between 0.5 and 5 eV, but rises to 80 μm² per μm³ by 5 eV. The sphere's plasmon needs ε₁ near −3.5 and a small ε₂.", "From 0.37 eV to 1.41 eV, ε₁ is negative for one polarisation and positive for another. But to count as hyperbolic it has to be larger in size than ε₂ in both, and no such range is 0.05 eV wide. Within that stretch it comes nearest at 0.49 eV, where ε is −36 + 100i across c and 26 + 75i along c."]}, "run_times": {"this_property": ["r²SCAN single point with independent-particle optics (8 atoms, 512 k-points, 78 empty bands, k·p interpolation between the k-points): 19 min on 4 vCPUs (AMD EPYC)."]}}